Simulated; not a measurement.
{"formula": "C14H14Cl2FeN3O3", "space_group": "P-1", "property": "band gap", "method": {"name": "HSE06, without phonons or spin–orbit coupling", "program": "dft", "known_error": "In our tests on 44 magnetic insulators of 3d metals, HSE06 missed the measured gap, mostly an edge of absorption, by 0.7 eV on average, and was usually too wide."}, "notes": ["Excitations within a partly filled d shell can absorb light far below this gap.", "Coordinates of k are in the reciprocal axes of the conventional cell.", "The remaining notes are on the crystal's structure and ground state.", "r²SCAN+rVV10 can choose the wrong magnetic order, or give one to a crystal that really has none."], "values": {"band_gap_eV": 3.37, "gap_type": "direct", "valence_top_at": "zone-boundary point k = (0.5, −0.5, 0)", "conduction_bottom_at": "zone-boundary point k = (0.5, −0.5, 0)", "least_direct_gap_eV": 3.37}, "structure": {"cell": {"a": 8.387, "b": 8.515, "c": 11.897, "alpha": 99.31, "beta": 99.34, "gamma": 111.35}, "sites": [["N", "2i", 0.1191, 0.0298, 0.3085], ["N", "2i", 0.2647, 0.8401, 0.4004], ["N", "2i", 0.265, 0.6206, 0.2194], ["H", "2i", 0.0042, 0.0804, 0.1596], ["H", "2i", 0.0406, 0.6696, 0.7301], ["H", "2i", 0.0565, 0.4098, 0.4905], ["H", "2i", 0.1963, 0.2391, 0.5889], ["H", "2i", 0.1835, 0.5195, 0.0401], ["H", "2i", 0.3034, 0.0747, 0.9244], ["H", "2i", 0.3519, 0.1579, 0.8013], ["H", "2i", 0.3309, 0.3153, 0.0425], ["H", "2i", 0.3369, 0.8493, 0.7895], ["H", "2i", 0.4749, 0.0621, 0.0912], ["H", "2i", 0.5094, 0.0161, 0.3212], ["H", "2i", 0.4813, 0.7737, 0.0666], ["H", "2i", 0.5089, 0.5076, 0.4172], ["H", "2i", 0.5048, 0.3143, 0.2367], ["Fe", "2i", 0.161, 0.8133, 0.2225], ["C", "2i", 0.0184, 0.2583, 0.3168], ["C", "2i", 0.0432, 0.1197, 0.2546], ["C", "2i", 0.0733, 0.3029, 0.4384], ["C", "2i", 0.1525, 0.2097, 0.4942], ["C", "2i", 0.1739, 0.0742, 0.4259], ["C", "2i", 0.2612, 0.9707, 0.4807], ["C", "2i", 0.2572, 0.5132, 0.1217], ["C", "2i", 0.3415, 0.4002, 0.1241], ["C", "2i", 0.3438, 0.7321, 0.4301], ["C", "2i", 0.3514, 0.6165, 0.3237], ["C", "2i", 0.4047, 0.1163, 0.8756], ["C", "2i", 0.4367, 0.3998, 0.2309], ["C", "2i", 0.4401, 0.5084, 0.3325], ["C", "2i", 0.4544, 0.9665, 0.8351], ["O", "2i", 0.3223, 0.0125, 0.5877], ["O", "2i", 0.4021, 0.7227, 0.5289], ["O", "2i", 0.432, 0.9987, 0.2446], ["Cl", "2i", 0.1175, 0.3847, 0.788], ["Cl", "2i", 0.1189, 0.8335, 0.034]], "relaxed_in": "r²SCAN+rVV10", "starting_structure": "a measured one from the Crystallography Open Database"}, "ground_state": {"method": "r²SCAN+rVV10", "program": "dft", "energy_above_hull_meV_per_atom": 222, "band_gap_eV": 1.63, "magnetic_order": "antiferromagnetic"}, "notes_on_the_results": {"notes": ["The conduction bands are as low at the zone-boundary point k = (−0.5, 0.5, 0.5), to within 0.01 eV."]}, "run_times": {"this_property": ["HSE06 single point with band energies (74 atoms, 12 k-points, bands at 6 k-points, spin-polarised): 2.3 min on 32 vCPUs (Intel Xeon)."]}}